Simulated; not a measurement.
{"material": "monolayer SnS₂ on Nb(100)", "family": "contacts to monolayer semiconductors", "design": {"channel": "SnS2", "contact": "Nb", "face": "(100)"}, "system": "monolayer SnS₂ on Nb(100)", "channel": "SnS₂", "contact": "Nb", "contact_structure": "bcc", "contact_face": "(100)", "method": "One unstrained sheet on a slab of the contact, relaxed in r²SCAN+rVV10 by our DFT code, with 0.1 eV of Gaussian smearing, from a structure that the learned potential PET-MAD had chosen and relaxed. The free sheet's HSE06 band edges, with spin–orbit shifts from r²SCAN in VASP, are placed by the electrostatic potential at the sheet's innermost atoms. The values are the cells' weighted mean.", "check_against_measurements": {"summary": "Against published spectra of 18 monolayers on clean conductors (such as those of Bruix et al.), hole barriers were 0.20 eV off (root mean square, and 0.64 at worst), and the change from one channel to another 0.13 eV off, while three monolayer transistors' electron barriers (Xing et al. and Liu et al.) were 0.16 to 0.63 eV under the calculated ones. The change from one contact to another is much less sure: in those spectra it was 0.23 eV off, no better than predicting no change (0.20), and in devices, mostly of thicker flakes that were calculated as one sheet, it was 0.34 eV off against 0.42, a gain that rests on one laboratory's series, with only 5 of 14 large calculated changes measured at half their size or more. One more measured contact gave no result, as its relaxation didn't settle. A later comparison, with one spectrum each of MoSSe, WSSe, PtTe₂, phosphorene, arsenene and PbI₂ (such as that of Sakano et al.), was worse: their hole barriers were 0.38 eV off (0.73 for phosphorene), and a change of channel 0.41 eV, against 0.73 for predicting none. Beyond those, only the dichalcogenides of Mo and W, PtSe₂, InSe and GaSe were compared. The other properties, the metallic compounds and most of the other contacts weren't.", "properties": {"electron barrier": {"bar": "missed, with an error of 0.23 eV in a change of contact in spectra, against 0.20 for predicting no change, though it met the bar in devices and, over all the spectra, for a change of channel", "least_change_taken_as_resolved": "0.45 eV"}, "hole barrier": {"bar": "missed, with an error of 0.23 eV in a change of contact in spectra, against 0.20 for predicting no change, though it met the bar in devices and, over all the spectra, for a change of channel", "least_change_taken_as_resolved": "0.45 eV"}}, "failed": {"a barrier's change between two contacts, against spectra": "an error in a change of 0.23 eV, against a bar of 0.40 and 0.20 for predicting no change, though it beat that against devices"}}, "limits": "This is an ideal, clean and static contact to an undoped sheet, unlike a metal that is evaporated straight onto one. The free sheet's edges are moved rigidly, which leaves out the contact's screening of the gap and the mixing of their states. Barriers read from transistors can be far lower. Only pure Fe, Co and Ni have spin, and no charge density wave is looked for, though a contact's free top layer can relax into one. The sheet can shift one thin slab's work function by up to about 0.3 eV.", "caution": "Some of these results are doubtful; see the notes after them.", "definitions": "The electron barrier is the sheet's conduction edge less the Fermi level, and the hole barrier the Fermi level less its valence edge. The spacing is between the two facing planes of atoms. The work of separation parts the two without letting either relax.", "free_sheet": {"structure": "1T", "lattice_A": [3.655, 3.655], "ionisation_energy_eV": 7.399, "electron_affinity_eV": 4.935}, "values": {"electron_barrier_eV": 0.311, "hole_barrier_eV": 2.153, "work_function_of_slab_underside_eV": 3.658, "vacuum_level_change_on_adding_sheet_eV": 1.633, "rigid_work_of_separation_J_per_m2": 9.561, "spacing_between_outer_planes_A": 1.005}, "cells": [{"contact_thickness": "5 planes", "contact_strains": [0.019, -0.0195], "area_A2": 173.56, "weight": 0.5, "values": {"electron_barrier_eV": 0.294, "hole_barrier_eV": 2.17, "work_function_of_slab_underside_eV": 3.658, "vacuum_level_change_on_adding_sheet_eV": 1.616, "rigid_work_of_separation_J_per_m2": 9.516, "spacing_between_outer_planes_A": 1.004}, "largest_force_eV_per_A": 0.097, "structure_from_learned_potential": {"cell_A": [[-3.655, 12.662, 0.0], [-12.793, -3.165, 0.0], [0.0, 0.0, 27.153]], "symbols": ["Sn", "S", "S", "Sn", "S", "S", "Sn", "S", "S", "Sn", "S", "S", "Sn", "S", "S", "Sn", "S", "S", "Sn", "S", "S", "Sn", "S", "S", "Sn", "S", "S", "Sn", "S", "S", "Sn", "S", "S", "Sn", "S", "S", "Sn", "S", "S", "Sn", "S", "S", "Sn", "S", "S", "Nb", "Nb", "Nb", "Nb", "Nb", "Nb", "Nb", "Nb", "Nb", "Nb", "Nb", "Nb", "Nb", "Nb", "Nb", "Nb", "Nb", "Nb", "Nb", "Nb", "Nb", "Nb", "Nb", "Nb", "Nb", "Nb", "Nb", "Nb", "Nb", "Nb", "Nb", "Nb", "Nb", "Nb", "Nb", "Nb", "Nb", "Nb", "Nb", "Nb", "Nb", "Nb", "Nb", "Nb", "Nb", "Nb", "Nb", "Nb", "Nb", "Nb", "Nb", "Nb", "Nb", "Nb", "Nb", "Nb", "Nb", "Nb", "Nb", "Nb", "Nb", "Nb", "Nb", "Nb", "Nb", "Nb", "Nb", "Nb", "Nb", "Nb", "Nb", "Nb", "Nb", "Nb", "Nb", "Nb", "Nb", "Nb", "Nb", "Nb"], "positions_A": [[-24.052, 3.732, 18.813], [-23.944, 5.94, 20.108], [-23.902, 5.91, 14.417], [-25.78, 6.764, 18.527], [-25.759, 9.1, 19.595], [-24.827, 9.164, 14.418], [-27.509, 10.043, 17.984], [-27.631, 12.096, 19.51], [-25.75, 12.41, 14.434], [-20.677, 3.662, 18.032], [-20.361, 5.829, 19.39], [-20.38, 5.155, 15.279], [-22.392, 6.706, 18.096], [-22.089, 9.08, 19.064], [-21.184, 8.142, 15.31], [-24.109, 9.861, 17.706], [-23.945, 12.175, 18.856], [-22.123, 11.398, 15.422], [-26.033, 13.476, 18.05], [-25.756, 15.192, 19.955], [-23.065, 14.757, 15.383], [-16.591, 3.876, 17.889], [-16.802, 5.705, 19.692], [-16.745, 4.312, 14.412], [-18.442, 6.758, 17.98], [-18.518, 8.984, 19.256], [-17.672, 7.459, 14.431], [-20.24, 9.93, 17.481], [-20.33, 12.266, 18.658], [-18.6, 10.624, 14.476], [-22.264, 13.224, 17.363], [-22.181, 15.228, 18.949], [-19.513, 13.815, 14.436], [-12.993, 3.936, 18.263], [-13.111, 5.708, 20.153], [-13.414, 5.177, 14.442], [-14.783, 6.841, 18.576], [-14.953, 9.022, 19.917], [-14.413, 8.327, 14.474], [-16.477, 9.863, 18.008], [-16.668, 12.106, 19.242], [-15.304, 11.497, 14.476], [-18.234, 13.296, 17.59], [-18.528, 15.208, 19.291], [-16.208, 14.677, 14.473], [-12.37, 7.18, 13.416], [-9.091, 7.945, 13.497], [-6.019, 8.619, 13.514], [-2.78, 9.48, 13.532], [-11.389, 4.005, 13.464], [-8.106, 4.837, 13.493], [-5.072, 5.47, 13.498], [-1.854, 6.321, 13.529], [-10.466, 0.848, 13.543], [-7.238, 1.677, 13.531], [-4.187, 2.3, 13.515], [-0.948, 3.144, 13.559], [-9.567, -2.337, 13.534], [-6.33, -1.517, 13.552], [-3.272, -0.881, 13.487], [-0.055, -0.009, 13.56], [-11.197, 9.13, 11.78], [-8.014, 9.86, 11.799], [-4.793, 10.668, 11.797], [-14.396, 8.319, 11.828], [-10.276, 5.95, 11.852], [-7.072, 6.72, 11.768], [-3.884, 7.5, 11.786], [-13.483, 5.146, 11.793], [-9.35, 2.801, 11.797], [-6.173, 3.569, 11.809], [-2.969, 4.336, 11.792], [-12.549, 1.996, 11.849], [-8.453, -0.365, 11.797], [-5.263, 0.39, 11.803], [-2.057, 1.179, 11.811], [-11.65, -1.177, 11.835], [-6.397, -1.583, 10.168], [-3.198, -0.791, 10.168], [0.0, 0.0, 10.168], [-9.595, -2.374, 10.168], [-9.138, 7.914, 10.168], [-5.94, 8.705, 10.168], [-2.741, 9.496, 10.168], [-12.336, 7.122, 10.168], [-8.224, 4.748, 10.168], [-5.026, 5.54, 10.168], [-1.828, 6.331, 10.168], [-11.422, 3.957, 10.168], [-7.31, 1.583, 10.168], [-4.112, 2.374, 10.168], [-0.914, 3.166, 10.168], [-10.509, 0.791, 10.168], [-5.254, 0.396, 8.468], [-2.056, 1.187, 8.468], [-11.651, -1.187, 8.468], [-8.453, -0.396, 8.468], [-7.996, 9.892, 8.468], [-4.798, 10.684, 8.468], [-14.392, 8.309, 8.468], [-11.194, 9.101, 8.468], [-7.082, 6.727, 8.468], [-3.884, 7.518, 8.468], [-13.479, 5.144, 8.468], [-10.28, 5.935, 8.468], [-6.168, 3.561, 8.468], [-2.97, 4.353, 8.468], [-12.565, 1.978, 8.468], [-9.366, 2.77, 8.468], [-4.112, 2.374, 7.0], [-0.914, 3.166, 7.0], [-10.509, 0.791, 7.0], [-7.31, 1.583, 7.0], [-3.198, -0.791, 7.0], [0.0, 0.0, 7.0], [-9.595, -2.374, 7.0], [-6.397, -1.583, 7.0], [-5.94, 8.705, 7.0], [-2.741, 9.496, 7.0], [-12.336, 7.122, 7.0], [-9.138, 7.914, 7.0], [-5.026, 5.54, 7.0], [-1.828, 6.331, 7.0], [-11.422, 3.957, 7.0], [-8.224, 4.748, 7.0]]}, "structure_after_dft": {"cell_A": [[-3.655, 12.662, 0.0], [-12.793, -3.165, 0.0], [0.0, 0.0, 27.153]], "symbols": ["Sn", "S", "S", "Sn", "S", "S", "Sn", "S", "S", "Sn", "S", "S", "Sn", "S", "S", "Sn", "S", "S", "Sn", "S", "S", "Sn", "S", "S", "Sn", "S", "S", "Sn", "S", "S", "Sn", "S", "S", "Sn", "S", "S", "Sn", "S", "S", "Sn", "S", "S", "Sn", "S", "S", "Nb", "Nb", "Nb", "Nb", "Nb", "Nb", "Nb", "Nb", "Nb", "Nb", "Nb", "Nb", "Nb", "Nb", "Nb", "Nb", "Nb", "Nb", "Nb", "Nb", "Nb", "Nb", "Nb", "Nb", "Nb", "Nb", "Nb", "Nb", "Nb", "Nb", "Nb", "Nb", "Nb", "Nb", "Nb", "Nb", "Nb", "Nb", "Nb", "Nb", "Nb", "Nb", "Nb", "Nb", "Nb", "Nb", "Nb", "Nb", "Nb", "Nb", "Nb", "Nb", "Nb", "Nb", "Nb", "Nb", "Nb", "Nb", "Nb", "Nb", "Nb", "Nb", "Nb", "Nb", "Nb", "Nb", "Nb", "Nb", "Nb", "Nb", "Nb", "Nb", "Nb", "Nb", "Nb", "Nb", "Nb", "Nb", "Nb", "Nb"], "positions_A": [[-23.975, 2.978, 17.931], [-24.035, 5.104, 19.375], [-24.014, 5.878, 14.498], [-25.813, 6.235, 17.9], [-25.827, 8.257, 19.494], [-24.965, 9.135, 14.53], [-27.618, 9.399, 18.04], [-27.701, 11.448, 19.599], [-25.891, 12.389, 14.479], [-20.371, 2.952, 18.067], [-20.342, 5.115, 19.452], [-20.016, 3.567, 14.478], [-22.165, 6.163, 17.967], [-22.127, 8.251, 19.47], [-20.862, 6.74, 14.536], [-23.981, 9.375, 18.089], [-23.99, 11.432, 19.639], [-21.777, 9.926, 14.559], [-25.83, 12.476, 18.169], [-25.885, 14.639, 19.552], [-22.66, 13.093, 14.534], [-16.711, 2.93, 17.984], [-16.692, 5.105, 19.355], [-16.73, 4.384, 14.536], [-18.55, 6.092, 17.88], [-18.469, 8.241, 19.289], [-17.666, 7.551, 14.532], [-20.359, 9.316, 17.921], [-20.31, 11.401, 19.434], [-18.58, 10.725, 14.558], [-22.22, 12.473, 18.073], [-22.172, 14.592, 19.529], [-19.474, 13.888, 14.553], [-13.028, 2.975, 18.032], [-13.072, 5.162, 19.373], [-13.435, 5.19, 14.494], [-14.89, 6.149, 17.843], [-14.875, 8.278, 19.281], [-14.464, 8.348, 14.526], [-16.681, 9.366, 17.818], [-16.681, 11.405, 19.391], [-15.371, 11.52, 14.528], [-18.511, 12.506, 17.965], [-18.532, 14.591, 19.481], [-16.258, 14.689, 14.529], [-12.433, 7.178, 13.446], [-9.209, 7.92, 13.488], [-6.006, 8.722, 13.544], [-2.818, 9.53, 13.527], [-11.458, 4.016, 13.486], [-8.234, 4.756, 13.436], [-5.07, 5.569, 13.53], [-1.878, 6.378, 13.544], [-10.556, 0.84, 13.535], [-7.365, 1.61, 13.532], [-4.168, 2.397, 13.552], [-0.979, 3.212, 13.549], [-9.664, -2.327, 13.526], [-6.47, -1.559, 13.545], [-3.274, -0.759, 13.553], [-0.085, 0.048, 13.537], [-11.212, 9.106, 11.814], [-8.024, 9.894, 11.853], [-4.825, 10.699, 11.845], [-14.418, 8.323, 11.839], [-10.3, 5.948, 11.851], [-7.111, 6.743, 11.807], [-3.906, 7.532, 11.841], [-13.491, 5.157, 11.814], [-9.395, 2.79, 11.806], [-6.193, 3.574, 11.839], [-2.991, 4.363, 11.85], [-12.579, 2.001, 11.85], [-8.478, -0.386, 11.836], [-5.276, 0.406, 11.844], [-2.08, 1.198, 11.849], [-11.679, -1.175, 11.842], [-6.397, -1.583, 10.192], [-3.198, -0.791, 10.192], [0.0, 0.0, 10.192], [-9.595, -2.374, 10.192], [-9.138, 7.914, 10.192], [-5.94, 8.705, 10.192], [-2.741, 9.496, 10.192], [-12.336, 7.122, 10.192], [-8.224, 4.748, 10.192], [-5.026, 5.54, 10.192], [-1.828, 6.331, 10.192], [-11.422, 3.957, 10.192], [-7.31, 1.583, 10.192], [-4.112, 2.374, 10.192], [-0.914, 3.166, 10.192], [-10.509, 0.791, 10.192], [-5.254, 0.396, 8.526], [-2.056, 1.187, 8.526], [-11.651, -1.187, 8.526], [-8.453, -0.396, 8.526], [-7.996, 9.892, 8.526], [-4.798, 10.684, 8.526], [-14.392, 8.309, 8.526], [-11.194, 9.101, 8.526], [-7.082, 6.727, 8.526], [-3.884, 7.518, 8.526], [-13.479, 5.144, 8.526], [-10.28, 5.935, 8.526], [-6.168, 3.561, 8.526], [-2.97, 4.353, 8.526], [-12.565, 1.978, 8.526], [-9.366, 2.77, 8.526], [-4.112, 2.374, 7.071], [-0.914, 3.166, 7.071], [-10.509, 0.791, 7.071], [-7.31, 1.583, 7.071], [-3.198, -0.791, 7.071], [0.0, 0.0, 7.071], [-9.595, -2.374, 7.071], [-6.397, -1.583, 7.071], [-5.94, 8.705, 7.071], [-2.741, 9.496, 7.071], [-12.336, 7.122, 7.071], [-9.138, 7.914, 7.071], [-5.026, 5.54, 7.071], [-1.828, 6.331, 7.071], [-11.422, 3.957, 7.071], [-8.224, 4.748, 7.071]]}}, {"contact_thickness": "6 planes", "contact_strains": [0.019, -0.0195], "area_A2": 173.56, "weight": 0.5, "values": {"electron_barrier_eV": 0.328, "hole_barrier_eV": 2.136, "work_function_of_slab_underside_eV": 3.659, "vacuum_level_change_on_adding_sheet_eV": 1.649, "rigid_work_of_separation_J_per_m2": 9.605, "spacing_between_outer_planes_A": 1.006}, "largest_force_eV_per_A": 0.021, "structure_from_learned_potential": {"cell_A": [[-3.655, 12.662, 0.0], [-12.793, -3.165, 0.0], [0.0, 0.0, 28.739]], "symbols": ["Sn", "S", "S", "Sn", "S", "S", "Sn", "S", "S", "Sn", "S", "S", "Sn", "S", "S", "Sn", "S", "S", "Sn", "S", "S", "Sn", "S", "S", "Sn", "S", "S", "Sn", "S", "S", "Sn", "S", "S", "Sn", "S", "S", "Sn", "S", "S", "Sn", "S", "S", "Sn", "S", "S", "Nb", "Nb", "Nb", "Nb", "Nb", "Nb", "Nb", "Nb", "Nb", "Nb", "Nb", "Nb", "Nb", "Nb", "Nb", "Nb", "Nb", "Nb", "Nb", "Nb", "Nb", "Nb", "Nb", "Nb", "Nb", "Nb", "Nb", "Nb", "Nb", "Nb", "Nb", "Nb", "Nb", "Nb", "Nb", "Nb", "Nb", "Nb", "Nb", "Nb", "Nb", "Nb", "Nb", "Nb", "Nb", "Nb", "Nb", "Nb", "Nb", "Nb", "Nb", "Nb", "Nb", "Nb", "Nb", "Nb", "Nb", "Nb", "Nb", "Nb", "Nb", "Nb", "Nb", "Nb", "Nb", "Nb", "Nb", "Nb", "Nb", "Nb", "Nb", "Nb", "Nb", "Nb", "Nb", "Nb", "Nb", "Nb", "Nb", "Nb", "Nb", "Nb", "Nb", "Nb", "Nb", "Nb", "Nb", "Nb", "Nb", "Nb", "Nb", "Nb", "Nb", "Nb", "Nb", "Nb"], "positions_A": [[-24.246, 3.806, 20.397], [-24.137, 5.994, 21.725], [-23.91, 5.908, 16.058], [-25.965, 6.856, 20.161], [-25.938, 9.178, 21.268], [-24.825, 9.176, 16.076], [-27.702, 10.098, 19.658], [-27.828, 12.185, 21.131], [-25.765, 12.439, 16.091], [-20.842, 3.749, 19.687], [-20.541, 5.894, 21.093], [-20.394, 5.235, 16.941], [-22.546, 6.78, 19.765], [-22.284, 9.152, 20.764], [-21.21, 8.203, 17.007], [-24.289, 9.94, 19.383], [-24.133, 12.263, 20.518], [-22.173, 11.439, 17.104], [-26.218, 13.54, 19.659], [-25.969, 15.262, 21.56], [-23.108, 14.815, 17.037], [-16.806, 3.967, 19.55], [-16.965, 5.788, 21.371], [-16.744, 4.301, 16.064], [-18.628, 6.893, 19.722], [-18.708, 9.091, 21.053], [-17.66, 7.461, 16.12], [-20.403, 9.989, 19.223], [-20.51, 12.335, 20.376], [-18.598, 10.62, 16.162], [-22.422, 13.287, 19.049], [-22.367, 15.303, 20.636], [-19.496, 13.79, 16.076], [-13.181, 4.007, 19.851], [-13.293, 5.777, 21.739], [-13.416, 5.181, 16.108], [-14.982, 6.926, 20.195], [-15.11, 9.089, 21.573], [-14.418, 8.331, 16.144], [-16.699, 9.95, 19.736], [-16.846, 12.199, 20.974], [-15.306, 11.508, 16.161], [-18.414, 13.355, 19.308], [-18.714, 15.314, 20.937], [-16.263, 14.661, 16.171], [-12.39, 7.18, 15.079], [-9.084, 7.942, 15.168], [-6.012, 8.622, 15.2], [-2.793, 9.488, 15.206], [-11.409, 4.019, 15.131], [-8.125, 4.864, 15.153], [-5.08, 5.457, 15.164], [-1.849, 6.324, 15.199], [-10.492, 0.866, 15.238], [-7.253, 1.695, 15.208], [-4.207, 2.274, 15.208], [-0.975, 3.152, 15.27], [-9.573, -2.326, 15.215], [-6.328, -1.513, 15.232], [-3.27, -0.881, 15.196], [-0.045, -0.003, 15.249], [-11.191, 9.133, 13.421], [-8.007, 9.862, 13.455], [-4.789, 10.668, 13.459], [-14.397, 8.326, 13.476], [-10.286, 5.949, 13.484], [-7.065, 6.726, 13.417], [-3.88, 7.492, 13.427], [-13.491, 5.144, 13.439], [-9.354, 2.805, 13.437], [-6.173, 3.566, 13.456], [-2.965, 4.321, 13.444], [-12.544, 1.995, 13.498], [-8.451, -0.36, 13.446], [-5.256, 0.387, 13.462], [-2.05, 1.174, 13.467], [-11.643, -1.171, 13.497], [-6.397, -1.583, 11.862], [-3.198, -0.791, 11.862], [0.0, 0.0, 11.862], [-9.595, -2.374, 11.862], [-9.138, 7.914, 11.862], [-5.94, 8.705, 11.862], [-2.741, 9.496, 11.862], [-12.336, 7.122, 11.862], [-8.224, 4.748, 11.862], [-5.026, 5.54, 11.862], [-1.828, 6.331, 11.862], [-11.422, 3.957, 11.862], [-7.31, 1.583, 11.862], [-4.112, 2.374, 11.862], [-0.914, 3.166, 11.862], [-10.509, 0.791, 11.862], [-5.254, 0.396, 10.128], [-2.056, 1.187, 10.128], [-11.651, -1.187, 10.128], [-8.453, -0.396, 10.128], [-7.996, 9.892, 10.128], [-4.798, 10.684, 10.128], [-14.392, 8.309, 10.128], [-11.194, 9.101, 10.128], [-7.082, 6.727, 10.128], [-3.884, 7.518, 10.128], [-13.479, 5.144, 10.128], [-10.28, 5.935, 10.128], [-6.168, 3.561, 10.128], [-2.97, 4.353, 10.128], [-12.565, 1.978, 10.128], [-9.366, 2.77, 10.128], [-4.112, 2.374, 8.472], [-0.914, 3.166, 8.472], [-10.509, 0.791, 8.472], [-7.31, 1.583, 8.472], [-3.198, -0.791, 8.472], [0.0, 0.0, 8.472], [-9.595, -2.374, 8.472], [-6.397, -1.583, 8.472], [-5.94, 8.705, 8.472], [-2.741, 9.496, 8.472], [-12.336, 7.122, 8.472], [-9.138, 7.914, 8.472], [-5.026, 5.54, 8.472], [-1.828, 6.331, 8.472], [-11.422, 3.957, 8.472], [-8.224, 4.748, 8.472], [-2.97, 4.353, 7.0], [-12.565, 1.978, 7.0], [-9.366, 2.77, 7.0], [-6.168, 3.561, 7.0], [-2.056, 1.187, 7.0], [-11.651, -1.187, 7.0], [-8.453, -0.396, 7.0], [-5.254, 0.396, 7.0], [-4.798, 10.684, 7.0], [-14.392, 8.309, 7.0], [-11.194, 9.101, 7.0], [-7.996, 9.892, 7.0], [-3.884, 7.518, 7.0], [-13.479, 5.144, 7.0], [-10.28, 5.935, 7.0], [-7.082, 6.727, 7.0]]}, "structure_after_dft": {"cell_A": [[-3.655, 12.662, 0.0], [-12.793, -3.165, 0.0], [0.0, 0.0, 28.739]], "symbols": ["Sn", "S", "S", "Sn", "S", "S", "Sn", "S", "S", "Sn", "S", "S", "Sn", "S", "S", "Sn", "S", "S", "Sn", "S", "S", "Sn", "S", "S", "Sn", "S", "S", "Sn", "S", "S", "Sn", "S", "S", "Sn", "S", "S", "Sn", "S", "S", "Sn", "S", "S", "Sn", "S", "S", "Nb", "Nb", "Nb", "Nb", "Nb", "Nb", "Nb", "Nb", "Nb", "Nb", "Nb", "Nb", "Nb", "Nb", "Nb", "Nb", "Nb", "Nb", "Nb", "Nb", "Nb", "Nb", "Nb", "Nb", "Nb", "Nb", "Nb", "Nb", "Nb", "Nb", "Nb", "Nb", "Nb", "Nb", "Nb", "Nb", "Nb", "Nb", "Nb", "Nb", "Nb", "Nb", "Nb", "Nb", "Nb", "Nb", "Nb", "Nb", "Nb", "Nb", "Nb", "Nb", "Nb", "Nb", "Nb", "Nb", "Nb", "Nb", "Nb", "Nb", "Nb", "Nb", "Nb", "Nb", "Nb", "Nb", "Nb", "Nb", "Nb", "Nb", "Nb", "Nb", "Nb", "Nb", "Nb", "Nb", "Nb", "Nb", "Nb", "Nb", "Nb", "Nb", "Nb", "Nb", "Nb", "Nb", "Nb", "Nb", "Nb", "Nb", "Nb", "Nb", "Nb", "Nb", "Nb", "Nb"], "positions_A": [[-24.061, 2.976, 19.596], [-24.137, 5.112, 21.022], [-23.972, 5.843, 16.152], [-25.904, 6.248, 19.537], [-25.944, 8.257, 21.152], [-24.914, 9.107, 16.188], [-27.731, 9.402, 19.694], [-27.828, 11.451, 21.253], [-25.839, 12.365, 16.134], [-20.474, 2.927, 19.76], [-20.444, 5.122, 21.093], [-19.976, 3.54, 16.136], [-22.268, 6.184, 19.619], [-22.237, 8.252, 21.15], [-20.812, 6.715, 16.188], [-24.09, 9.396, 19.781], [-24.119, 11.432, 21.36], [-21.722, 9.894, 16.194], [-25.933, 12.486, 19.862], [-26.002, 14.647, 21.251], [-22.607, 13.056, 16.177], [-16.851, 2.907, 19.659], [-16.792, 5.113, 20.974], [-16.682, 4.356, 16.196], [-18.66, 6.092, 19.506], [-18.565, 8.235, 20.929], [-17.617, 7.524, 16.191], [-20.473, 9.342, 19.618], [-20.409, 11.394, 21.178], [-18.526, 10.694, 16.194], [-22.321, 12.47, 19.832], [-22.281, 14.611, 21.263], [-19.415, 13.859, 16.196], [-13.151, 2.966, 19.673], [-13.184, 5.162, 21.002], [-13.384, 5.168, 16.152], [-14.988, 6.145, 19.456], [-14.971, 8.274, 20.895], [-14.426, 8.324, 16.184], [-16.786, 9.374, 19.454], [-16.785, 11.4, 21.048], [-15.323, 11.489, 16.185], [-18.647, 12.493, 19.654], [-18.645, 14.597, 21.143], [-16.206, 14.657, 16.183], [-12.405, 7.16, 15.094], [-9.162, 7.892, 15.139], [-5.954, 8.693, 15.199], [-2.769, 9.499, 15.187], [-11.409, 3.987, 15.138], [-8.173, 4.722, 15.082], [-5.015, 5.548, 15.18], [-1.825, 6.353, 15.199], [-10.502, 0.808, 15.192], [-7.315, 1.575, 15.181], [-4.115, 2.376, 15.187], [-0.918, 3.18, 15.191], [-9.613, -2.356, 15.184], [-6.423, -1.592, 15.198], [-3.221, -0.793, 15.193], [-0.027, 0.013, 15.185], [-11.196, 9.095, 13.455], [-8.012, 9.876, 13.486], [-4.808, 10.685, 13.481], [-14.4, 8.311, 13.472], [-10.282, 5.938, 13.474], [-7.091, 6.732, 13.45], [-3.885, 7.522, 13.478], [-13.473, 5.146, 13.456], [-9.373, 2.777, 13.447], [-6.169, 3.564, 13.466], [-2.967, 4.356, 13.478], [-12.556, 1.999, 13.483], [-8.458, -0.396, 13.473], [-5.257, 0.393, 13.478], [-2.063, 1.189, 13.466], [-11.66, -1.183, 13.478], [-6.397, -1.583, 11.894], [-3.198, -0.791, 11.894], [0.0, 0.0, 11.894], [-9.595, -2.374, 11.894], [-9.138, 7.914, 11.894], [-5.94, 8.705, 11.894], [-2.741, 9.496, 11.894], [-12.336, 7.122, 11.894], [-8.224, 4.748, 11.894], [-5.026, 5.54, 11.894], [-1.828, 6.331, 11.894], [-11.422, 3.957, 11.894], [-7.31, 1.583, 11.894], [-4.112, 2.374, 11.894], [-0.914, 3.166, 11.894], [-10.509, 0.791, 11.894], [-5.254, 0.396, 10.172], [-2.056, 1.187, 10.172], [-11.651, -1.187, 10.172], [-8.453, -0.396, 10.172], [-7.996, 9.892, 10.172], [-4.798, 10.684, 10.172], [-14.392, 8.309, 10.172], [-11.194, 9.101, 10.172], [-7.082, 6.727, 10.172], [-3.884, 7.518, 10.172], [-13.479, 5.144, 10.172], [-10.28, 5.935, 10.172], [-6.168, 3.561, 10.172], [-2.97, 4.353, 10.172], [-12.565, 1.978, 10.172], [-9.366, 2.77, 10.172], [-4.112, 2.374, 8.526], [-0.914, 3.166, 8.526], [-10.509, 0.791, 8.526], [-7.31, 1.583, 8.526], [-3.198, -0.791, 8.526], [0.0, 0.0, 8.526], [-9.595, -2.374, 8.526], [-6.397, -1.583, 8.526], [-5.94, 8.705, 8.526], [-2.741, 9.496, 8.526], [-12.336, 7.122, 8.526], [-9.138, 7.914, 8.526], [-5.026, 5.54, 8.526], [-1.828, 6.331, 8.526], [-11.422, 3.957, 8.526], [-8.224, 4.748, 8.526], [-2.97, 4.353, 7.081], [-12.565, 1.978, 7.081], [-9.366, 2.77, 7.081], [-6.168, 3.561, 7.081], [-2.056, 1.187, 7.081], [-11.651, -1.187, 7.081], [-8.453, -0.396, 7.081], [-5.254, 0.396, 7.081], [-4.798, 10.684, 7.081], [-14.392, 8.309, 7.081], [-11.194, 9.101, 7.081], [-7.996, 9.892, 7.081], [-3.884, 7.518, 7.081], [-13.479, 5.144, 7.081], [-10.28, 5.935, 7.081], [-7.082, 6.727, 7.081]]}}], "notes_on_the_results": {"notes": ["in the slab's own method the sheet's conduction edge lies at +0.08 eV from the Fermi level, so with 0.1 eV of smearing electrons enter that band and hold the Fermi level there; the electron barrier uses HSE06's edge with its spin–orbit shift, which lies at +0.23 eV from that one", "a bond in the sheet has changed by over 10%, so the barriers only say where the free sheet's edges would lie"]}, "run_times": ["starting structure from the learned potential PET-MAD, 2 runs (125 to 141 atoms): 163 to 174 s each on 16 vCPUs (AMD EPYC).", "r²SCAN+rVV10 relaxation in our DFT code, 5 runs (125 to 141 atoms): 542 to 5,765 s each on 60 vCPUs (AMD EPYC, Intel Xeon).", "r²SCAN+rVV10 single point in our DFT code, 2 runs (125 to 141 atoms): 145 to 159 s each on 60 vCPUs (AMD EPYC).", "r²SCAN+rVV10 single points on the whole and its two parts in our DFT code, 2 runs (125 to 141 atoms): 268 to 302 s each on 60 vCPUs (AMD EPYC)."]}